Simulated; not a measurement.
{"formula": "Nb3Sn", "space_group": "Pm-3n", "property": "orbital make-up of the electronic states", "method": {"name": "r²SCAN, with Löwdin's projections of the states", "program": "our DFT code", "known_error": "In our tests on 61 crystals, our DFT code and VASP agreed within 0.05 eV on a centre and 1 point on a share nine times in ten, but another choice of orbitals often changes a share by 10 to 60% of itself, and typically moves a centre by 0.1 eV, or by 0.3 for an early metal's d and 0.7 for a metal's p."}, "notes": ["Our DFT code projects the states on free atoms' orbitals, made orthogonal by Löwdin's method, and our own script averages over energy, so counts and shares are approximate.", "A shell's centre is the mean energy of the middle 80% of its filled states, over all its element's atoms, and its marks are the means around their 10% and 90% points. Its count includes its share of the bonds, so a formally empty shell has one too.", "Energies are from the Fermi level, and states are counted down to −17 eV. A shell may have gaps between its marks, so its centre is a mean and needn't be a level. Weight in a distant band can pull a mark far out, and the centre too.", "Densities of states are of both spins, and are converged to about 5%, except beside narrow peaks and in dips. Those at the Fermi level are averaged over about 0.1 eV, so beside a steep edge they take in its tail.", "The rest of the states lies in shells that aren't named, such as most elements' outer s, or in no orbital, as between the atoms. Most metals' empty p shells aren't projected on, so their neighbours' counts and shares take in part of that weight.", "These states are calculated without spin–orbit coupling, which would split Sn 5p."], "caution": "The crystal's structure or ground state is in some doubt; see the notes after the results.", "structure": {"cell": {"a": 5.304}, "sites": [["Nb", "6c", 0.25, 0, 0.5], ["Sn", "2a", 0, 0, 0]], "relaxed_in": "r²SCAN", "starting_structure": "a measured one from the Crystallography Open Database"}, "values": {"filled_shells": {"Nb 4d": {"electrons_per_atom": 4.3, "centre_eV": -1.74, "lower_mark_eV": -4.1, "upper_mark_eV": -0.3}, "Sn 5s": {"electrons_per_atom": 1.2, "centre_eV": -8.28, "lower_mark_eV": -8.9, "upper_mark_eV": -5.7}, "Sn 5p": {"electrons_per_atom": 2.8, "centre_eV": -3.14, "lower_mark_eV": -4.6, "upper_mark_eV": -1.0}}, "states_at_the_fermi_level_per_eV_per_atom": 1.38, "mean_states_per_eV_per_atom_in_ranges_from_the_fermi_level": {"−1.5 to 0 eV": 1.04, "−0.3 to 0 eV": 1.52, "0 to 0.3 eV": 0.86, "0 to 1.5 eV": 0.5}, "shares_at_the_fermi_level_percent": {"Nb 4d": 85, "Sn 5p": 7, "Sn 5s": 1, "the rest": 8}, "states_at_the_fermi_level_per_eV_per_atom_of_its_element": {"Nb 4d": 1.56, "Sn 5s": 0.034, "Sn 5p": 0.36}}, "ground_state": {"method": "r²SCAN", "program": "our DFT code", "energy_above_hull_meV_per_atom": 0, "magnetic_order": "ferromagnetic", "kind_of_order_is_decided_in_this_method": false}, "notes_on_the_results": {"notes": ["Within 1.5 eV of the Fermi level the density of states, per eV and atom and averaged over about 0.1 eV, is highest (1.62) at −0.10 eV. It stays above half of that from −0.78 to +0.18 eV. Within 1.5 eV of the Fermi level it is lowest (0.25) at +0.45 eV.", "The remaining notes are on the crystal's structure and ground state.", "The magnetic order is undecided, since the lowest states are too close to rank with confidence. DFT often gives a metal weak moments that the real one lacks, so this one's may not be real."]}, "run_times": {"this_property": ["Our DFT code, r²SCAN single point with density of states, 2 runs (8 atoms, 13×13×13 k-mesh for the density of states, spin-polarised): 10 s (7×7×7 k-mesh) and 27 s (10×10×10 k-mesh) on 16 vCPUs (AMD EPYC)."]}}